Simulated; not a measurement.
{"formula": "CsHgHF6", "space_group": "Cm", "property": "electric field gradients and quadrupole couplings", "method": {"name": "r²SCAN", "program": "dft", "known_error": "These runs use's own PAW data, which differ from the ground state's."}, "notes": ["The gradients are for atoms at rest. Vzz is the tensor's principal value of largest size. A coupling is the size of eQVzz/h, for the isotope's tabulated quadrupole moment Q (Stone, IAEA, INDC(NDS)-0833, 2021). A site's number counts its element's sites in the structure's order.", "Spin–orbit coupling is left out, which can move the gradients at and beside Hg. In our tests it moved some heavy elements' by next to nothing, and Bi's in Bi₂Se₃ by over half.", "We haven't compared a gradient at Hg with measurement, so the known error doesn't cover it.", "Our tests had no ²H."], "values": {"sites": {"Cs": {"Vzz_1e21_V_per_m2": 2.11, "asymmetry": 0.61, "isotope": "133Cs", "quadrupole_coupling_size_MHz": 0.175, "highest_NQR_line_MHz": 0.036}, "Hg": {"Vzz_1e21_V_per_m2": -19.2, "asymmetry": 0.12, "Vzz_axis": "along b", "isotope": "201Hg", "quadrupole_coupling_size_MHz": 180, "highest_NQR_line_MHz": 90.2}, "H": {"Vzz_1e21_V_per_m2": 1.74, "asymmetry": 0.05, "isotope": "2H", "quadrupole_coupling_size_MHz": 0.12, "highest_NQR_line_MHz": 0.092}, "F1": {"Vzz_1e21_V_per_m2": 30.6, "asymmetry": 0.02}, "F2": {"Vzz_1e21_V_per_m2": 27.9, "asymmetry": 0.02}, "F3": {"Vzz_1e21_V_per_m2": 29.8, "asymmetry": 0.03}, "F4": {"Vzz_1e21_V_per_m2": 30.5, "asymmetry": 0.02}, "F5": {"Vzz_1e21_V_per_m2": 16.9, "asymmetry": 0.01}, "F6": {"Vzz_1e21_V_per_m2": -5.79, "asymmetry": 0.15}}}, "structure": {"cell": {"a": 9.343, "b": 4.911, "c": 6.474, "beta": 96.86}, "sites": [["Cs", "2a", 0, 0, 0], ["Hg", "2a", 0.3337, 0, 0.5358], ["H", "2a", 0.7414, 0, 0.3005], ["F", "2a", 0.1305, 0, 0.4432], ["F", "2a", 0.2932, 0, 0.8219], ["F", "2a", 0.3767, 0, 0.2515], ["F", "2a", 0.5348, 0, 0.6424], ["F", "2a", 0.6901, 0, 0.155], ["F", "2a", 0.8224, 0, 0.4898]], "relaxed_in": "r²SCAN", "starting_structure": "a calculated one from the Alexandria database"}, "ground_state": {"method": "r²SCAN", "program": "dft", "energy_above_hull_meV_per_atom": 0, "magnetic_order": "none"}, "notes_on_the_results": {"notes": ["The remaining notes are on the crystal's structure and ground state.", "At its size, the gap in r²SCAN is typically 20 to 40% too narrow, by our tests, and can be under half the real one."]}, "run_times": {"this_property": ["r²SCAN single point with electric field gradients (9 atoms, 288 k-points): 39 s on 4 vCPUs (Intel Xeon)."]}}